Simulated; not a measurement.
{"formula": "PtGeSe", "space_group": "Pca2_1", "property": "point defect", "of": {"defect": "Sb on Se's site"}, "method": {"name": "HSE06 supercell at one k-point, with the atoms held where r²SCAN left them after a search in PBEsol, and corrected for its size", "program": "VASP 6.6.1, with our DFT code for the band gap and the permittivities, our DFT code for the step to the valence-band top, and pydefect 0.10.1 for the correction", "known_error": "Only two deep acceptors' levels were checked, which were 0.06 and 0.13 eV deeper than measured. Any check of this hybrid's levels against measurement, here or in the notes, used r²SCAN's step from the supercell's highest filled level to the valence-band top. None was repeated with the hybrid's own step, which is used here. That step is calculated in our DFT code, and is taken to be the same in VASP."}, "notes": ["Charges from +3 to −1 were calculated, in a supercell of 48 atoms whose images lie 10.5 Å apart. There, at one mean-value k-point, away from Γ, VASP relaxed eleven defect structures with PBEsol, and then, with r²SCAN, the best at each charge that the defect held. A relaxation stops, often at its first step in the second functional, once it is predicted to gain under 4 meV more in the first or 8 meV in the second, and that gain is counted. One that runs out of steps may have up to 50 meV left. The size correction (after Kumagai and Oba) uses a static permittivity of 23 to 26 by axis.", "This method has missed carriers that trap themselves on low-spin Co in its oxides, so it may miss one on Pt here, and a level near a band edge may in truth be deeper.", "Only the nearest neighbours are listed, so longer bonds may be left out."], "caution": "Some of these results are doubtful; see the notes after them.", "structure": {"cell": {"a": 6.054, "b": 6.111, "c": 6.025}, "sites": [["Pt", "4a", -0.0095, 0.2605, 0], ["Ge", "4a", 0.1177, 0.6253, 0.1212], ["Se", "4a", 0.1166, 0.1368, 0.3886]], "relaxed_in": "r²SCAN", "starting_structure": "a measured one from the Crystallography Open Database"}, "values": {"host_band_gap_eV": 0.85, "stable_charges": [0, -1], "further_charges_may_be_stable": true, "transition_levels": [{"charges": "0/-1", "above_valence_band_eV": null, "below_conduction_band_eV": null}]}, "ground_state": {"method": "r²SCAN", "program": "our DFT code", "energy_above_hull_meV_per_atom": 0, "magnetic_order": "none"}, "notes_on_the_results": {"notes": ["VASP then ran HSE06 on three of the defect's structures and on the perfect cell, with the atoms held. Those are the states that were stable in r²SCAN or might become so, and the hybrid hasn't tested any other charge. The valence-band top is the perfect cell's highest level, moved by HSE06's own step from its k-point to the true top, and the gap of 0.9 eV is HSE06's by our DFT code. These values leave out spin–orbit coupling, which hardly changes the ground state's gap. The step from the perfect cell's highest filled level to the valence-band top is 0.39 eV, by two HSE06 runs in our DFT code on r²SCAN's structures: the perfect supercell at its one k-point, and the crystal's own cell on a k-mesh. Having only one k-point shifts that level, usually downwards through the exact exchange, and counting the step from it cancels that error.", "A carrier is widely spread in the hybrid. In so small a cell its exchange with itself and the size correction then make its level too deep, so that isn't settled. In our tests such acceptors came out 0.15 to 0.35 eV deeper than measured.", "A charge of +1 isn't counted, since its last carriers are probably the band's own, which only so small a cell holds near the defect.", "As the Fermi level rises through the gap, the defect's charge seems to go from +1 to 0, then −1. (+1/0) isn't settled, and came out 0.10 eV above the valence-band top and 0.75 eV below the conduction-band bottom. (0/−1) isn't settled, and came out 0.23 eV above the valence-band top and 0.62 eV below the conduction-band bottom.", "At a charge of −1, it has 1 Ge at 2.58 Å and 3 Pt at 2.61 Å, where Se had 1 Ge at 2.47 Å and 3 Pt at 2.58 to 2.60 Å. At a charge of 0, with one unpaired electron, it has 1 Ge at 2.60 Å and 3 Pt at 2.63 Å, where Se had 1 Ge at 2.47 Å and 3 Pt at 2.58 to 2.60 Å. At a charge of +1, it has 3 Pt at 2.60 to 2.65 Å and 1 Ge at 2.64 Å, where Se had 1 Ge at 2.47 Å and 3 Pt at 2.58 to 2.60 Å.", "At a charge of +1 and 0 a carrier has a wide orbital, which in so small a cell gains up to 0.15 eV too much by exchange with itself, so it may be bound that much less.", "The remaining notes are on the crystal's structure and ground state.", "At its size, the gap in r²SCAN is typically 20 to 40% too narrow, by our tests, and can be under half the real one."]}, "run_times": {"this_property": ["Our DFT code, HSE06 single point with band energies (12 atoms, 5×5×5 k-mesh, bands at 6 k-points): 4.4 min on 16 vCPUs (AMD EPYC).", "Our DFT code, HSE06 single point (12 atoms, 5×5×5 k-mesh): 2.8 min on 16 vCPUs (AMD EPYC).", "Our DFT code, r²SCAN single point with band energies (12 atoms, 5×5×5 k-mesh, bands at 4 k-points): 18 s on 4 vCPUs (AMD EPYC).", "Our DFT code, r²SCAN DFPT Γ-point phonons, permittivity and Born charges with their ground state (12 atoms, 96 k-points, 8×8×8 k-mesh for the density and further k-points of its own for the field's response): 3.2 min on 16 vCPUs (AMD EPYC).", "pydefect, finite-size charge corrections, 13 runs: 2 s each on 4 vCPUs, summing to 26 s.", "Our DFT code, HSE06 single point of the perfect supercell for the step to the valence-band top (48 atoms, 1 k-point): 28 s on 16 vCPUs (Intel Xeon).", "Our DFT code, HSE06 single point with band edges for the step to the valence-band top (12 atoms, 64 k-points): 49 s on 16 vCPUs (Intel Xeon).", "Its runs, timed or not, include those on the perfect crystal, and the semilocal search for the defect's structures."]}}